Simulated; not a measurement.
{"formula": "BaMn3(CO3)4", "space_group": "R32", "property": "dielectric response", "method": {"name": "r²SCAN+U (U = 1.7 eV on Mn) finite displacements for the vibrations and the Born charges, by forces and Berry phases, and HSE06 perturbation theory for the electronic permittivity, at 0 K, in its magnetic order and averaged over that order's domains", "program": "dft", "known_error": "In our tests of this method on magnetic insulators in which HSE06 gave a value, most of them with a U, the electronic permittivity was typically 5% from the measured one (12 crystals, whose mean errors reached 10%), and the static one typically 7% (15, many measured at room temperature, whose mean errors reached 21%)."}, "notes": ["Perturbation theory here doesn't take r²SCAN with spin, so the electronic permittivity is HSE06's, on the same structure.", "The indices and the reflectance, at normal incidence, hold well below the gap and above the vibrations, and the polarisability is by Clausius and Mossotti's relation. A single permittivity is a mean over directions, and the single index and the reflectance follow from the mean electronic permittivity. The principal indices are listed lowest first, and the birefringence is their spread.", "Tensors have x along a and y in the plane of a and b, and a Born tensor is that of the atom at its site's listed position, with a row for each direction of the field. An element's sites are numbered in the structure's order.", "The listed frequencies are harmonic, at Γ and transverse, with each degenerate set given once, and a negative one is imaginary. Stability away from Γ wasn't calculated.", "The remaining notes are on the crystal's structure and ground state.", "In our tests on oxides of divalent Mn or Ni, the gap in r²SCAN with a U was mostly too narrow, by up to 1.8 eV.", "r²SCAN+U can choose the wrong magnetic order, or give one to a crystal that really has none."], "structure": {"cell": {"a": 9.888, "c": 8.388}, "sites": [["Ba", "3a", 0, 0, 0], ["Mn", "9d", 0.5433, 0, 0], ["C", "3b", 0, 0, 0.5], ["C", "9e", 0.4539, 0, 0.5], ["O", "9e", 0.5857, 0, 0.5], ["O", "9e", 0.8693, 0, 0.5], ["O", "18f", 0.0059, 0.2116, 0.1933]], "relaxed_in": "r²SCAN+U (U = 1.7 eV on Mn)", "starting_structure": "a calculated one from the Alexandria database"}, "values": {"static_permittivity": null, "electronic_permittivity": 2.89, "ionic_permittivity": null, "refractive_index": 1.7, "principal_refractive_indices": [1.578, 1.758, 1.758], "birefringence": 0.18, "reflectance_below_the_gap": 0.067, "electronic_polarisability_Å3_per_formula_unit": 21.8, "static_permittivity_tensor": null, "electronic_permittivity_tensor": [[3.09, 0, 0], [0, 3.09, 0], [0, 0, 2.49]], "born_charges_e": [{"site": "Ba", "mean": 2.69, "tensor": [[2.66, 0, 0], [0, 2.66, 0], [0, 0, 2.74]]}, {"site": "Mn", "mean": 2.56, "tensor": [[2.63, 0, 0], [0, 2.58, -0.02], [0, 0.05, 2.46]]}, {"site": "C1", "mean": 2.4, "tensor": [[3.5, 0, 0], [0, 3.5, 0], [0, 0, 0.2]]}, {"site": "C2", "mean": 2.32, "tensor": [[3.27, 0, 0], [0, 3.34, 0.5], [0, 0.46, 0.36]]}, {"site": "O1", "mean": -1.67, "tensor": [[-2.79, 0, 0], [0, -1.27, -0.17], [0, -0.15, -0.95]]}, {"site": "O2", "mean": -1.66, "tensor": [[-2.91, 0, 0], [0, -1.15, -0.28], [0, -0.19, -0.92]]}, {"site": "O3", "mean": -1.62, "tensor": [[-2.68, 0.01, -0.31], [0, -1.23, -0.28], [-0.3, -0.26, -0.96]]}], "infrared_active_frequencies_cm-1": [-30, 56, 98, 108, 115, 121, 153, 155, 173, 175, 192, 223, 250, 257, 261, 282, 292, 304, 324, 680, 694, 706, 718, 840, 850, 856, 1097, 1381, 1396, 1485, 1502], "permittivity_that_each_adds": null, "other_optical_frequencies_cm-1": [108, 207, 354, 697, 1074, 1105, 1407], "highest_polar_longitudinal_frequency_cm-1": 1595}, "ground_state": {"method": "r²SCAN+U", "program": "dft", "energy_above_hull_meV_per_atom": 34, "magnetic_order": "antiferromagnetic"}, "notes_on_the_results": {"notes": ["The static permittivity is too unsure to count as a result. A vibration at Γ is imaginary, at 30i cm⁻¹, so in r²SCAN+U the crystal would distort, unless zero-point motion or heat holds it. The ions' response holds only at a minimum. Moving the atoms along the vibration at 30i cm⁻¹ would lower the space group to R3. From the electrons and the real vibrations alone, the static permittivity would be 10.2 in the plane of a and b and 7.33 along c, with a mean of 9.26. That leaves out a polar vibration that came out imaginary or at zero, so a real crystal's value may be far higher for a field along that vibration's dipole.", "The lowest optical vibration's kinetic energy is 45% O, 41% Ba and 11% Mn, and the highest one's 73% C and 27% O.", "By site, the lowest vibration's kinetic energy is 41% Ba, 24% O3, 17% O1 and 11% Mn.", "For comparison, the crystal was relaxed again and calculated wholly in PBEsol, with a U of 3.9 eV on Mn. Its volume there is 0.3% smaller. Its gap on the k-mesh is then 3.86 eV. That gives a mean electronic permittivity of 3.17 and no firm static one, with the lowest vibration at 34i cm⁻¹. That relaxation, and any run in PBEsol with phonons or Berry phases, count in this record's times, but not in its values."]}, "run_times": {"this_property": ["r²SCAN+U finite-difference Γ-point phonons with their ground state (40 atoms, 20 k-points, spin-polarised): 22 min on 16 vCPUs (Intel Xeon).", "r²SCAN+U single point with Berry-phase polarisation, 61 runs (40 atoms, 36 k-points, spin-polarised): 20 s to 2.2 min each on 16 vCPUs, summing to 41 min.", "HSE06 single point (40 atoms, 6 k-points, spin-polarised): 93 s on 16 vCPUs (Intel Xeon).", "HSE06 DFPT permittivity and Born charges with their ground state (40 atoms, 6 k-points, further k-points of its own for the field's response, spin-polarised): 6.5 min on 32 vCPUs (Intel Xeon).", "PBEsol+U single point (40 atoms, 20 k-points, spin-polarised): 51 s on 4 vCPUs (Intel Xeon).", "PBEsol+U single point (40 atoms, 80 k-points, spin-polarised): 36 s on 16 vCPUs (AMD EPYC).", "PBEsol+U relaxation (40 atoms, 20 k-points, spin-polarised, 6 steps): 18 s on 16 vCPUs (AMD EPYC).", "PBEsol+U single point with band energies, 3 runs (40 atoms, 80 k-points, spin-polarised): from 54 s (bands at 50 k-points) to 1.9 min (bands at 30 k-points) on 16 vCPUs, summing to 4.3 min.", "PBEsol+U DFPT Γ-point phonons, permittivity and Born charges with their ground state (40 atoms, 20 k-points, further k-points of its own for the field's response, spin-polarised): 4.3 min on 16 vCPUs (AMD EPYC).", "Together these used 23 vCPU-hours."]}}